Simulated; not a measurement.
{"property": "migration barrier of a dopant or an impurity", "host": "HfO2", "host_structure": "monoclinic", "guest": "Pd", "defect": "interstitial Pd", "charge": 2, "unpaired_electrons": 0, "choice_of_charge": "A rough first look in r²SCAN tried the charges +2, +1 and 0. This one was taken as the lowest of those over part of the gap. It needn't be the stable one at a given Fermi level.", "definition": "The highest point of the lowest path that was found on which the guest can travel without end in at least one direction, counted from the defect's lowest form (a form is a relaxed local minimum), at a fixed charge and spin. As for diffusion in equilibrium, the path needn't pass through that form, though a guest that starts there has to get out of it first. The guest may take a host atom's site while that atom stays beside it (within 3.3 Å for the lowest form, unless the path has a lower one, and about 4.7 Å on the way, or 0.3 Å more in the larger cell). It leaves out the energy to form the defect, and any trapping at others.", "method": "Plane-wave PAW DFT in our DFT code, on the host's r²SCAN lattice, with the supercell fixed and all atoms free. Forms were relaxed from many starts and joined by climbing-image elastic bands, in r²SCAN at 420 eV, in 96 sites with one mean-value k-point. The search then went on from its low forms and hops in 240 sites with the Γ point. In all it took 144 relaxations and 118 bands in r²SCAN. r²SCAN's barrier is from single points on the deciding structures, at 520 eV with one mean-value k-point. HSE06's adds to each of those the change from r²SCAN to HSE06 in the 96-site cell, where both relaxed the forms and the bands. HSE06 had no search of its own. The barrier has no spin polarisation. Single points at 420 eV, with the searches' k-points, then tested the lowest form and the highest saddle against r²SCAN's triplet and, if that lay under 2.5 eV above, against a start with opposite spins. Warnings about magnetism can come from those. A charged cell has a uniform background, and no correction, which would nearly cancel in a barrier. There is no zero-point, thermal, spin–orbit or added dispersion term.", "known_errors": "Against measured barriers of interstitials, r²SCAN missed 13 in covalent semiconductors, mostly silicon, by 0.11 eV on average (at worst 0.75 too low); 5 of H, Li and He in TiO₂, SnO₂ and In₂O₃ by 0.42 eV on average (at worst 1.15 too low); and 10 loosely measured ones, most in nitrides, by 0.43 eV on average (at worst 1.15 too low). HSE06 did about as well. None was of a halogen or in HfO₂, ZrO₂ or Al₂O₃, and a measured barrier can include trapping or be along a harder direction. The search can miss a lower form or path. A second one, with other random starts and twice the effort, moved 3 of 97 barriers by over 0.1 eV. VASP, on the same structures, came within 0.02 eV of 18 r²SCAN barriers of closed-shell defects in hosts with a gap, on average, and 0.11 at worst.", "migration_barrier_eV": {"r2SCAN": 3.72, "HSE06": 3.81}, "r2SCAN_barrier_is_for_travel": "within the (1 0 0) plane", "directions": {"about": "These are r²SCAN's as relaxed, and those by extent count from form A. Directions and planes are in the conventional cell, and stand for their equivalents, which together may span more dimensions than one path does. All but the lowest had a lighter search, and so are upper bounds.", "r2SCAN_barriers_by_extent_of_travel_eV": {"within the (1 0 0) plane": 3.73, "in all three dimensions": 3.95}}, "path": {"about": "Structures and energies here are r²SCAN's as relaxed, before the final single points, and energies count from form A. A letter stands for all of a form's copies by symmetry, and a hop may be taken either way. Up to five of the lowest forms are listed, with those on the path. Other atoms than those named may lie well off their sites.", "forms": {"A": {"r2SCAN_energy_eV": 0.0, "is": "Pd between the sites. Nearest to the guest are 4 O at 1.99 Å."}, "B": {"r2SCAN_energy_eV": 1.48, "is": "Pd between the sites. Nearest to the guest are 4 O at 1.96 to 2.14 Å."}, "C": {"r2SCAN_energy_eV": 1.59, "is": "Pd between the sites. Nearest to the guest are 5 O at 1.93 to 2.31 Å."}, "D": {"r2SCAN_energy_eV": 2.1, "is": "Pd between the sites. Nearest to the guest are 4 O at 1.92 to 2.16 Å."}, "E": {"r2SCAN_energy_eV": 2.4, "is": "Pd between the sites. Nearest to the guest are 4 O at 2.00 to 2.05 Å and 1 O at 2.36 Å."}, "F": {"r2SCAN_energy_eV": 2.41, "is": "Pd between the sites, with a displaced Hf atom 2.5 Å from it. Nearest to the guest are 4 O at 1.95 to 2.07 Å."}, "G": {"r2SCAN_energy_eV": 2.7, "is": "Pd between the sites. Nearest to the guest are 4 O at 1.93 to 2.04 Å."}}, "hops": [{"hop": 1, "between": ["A", "B"], "largest_moves": "Pd by 1.2 Å", "r2SCAN_energies_along_it_eV": [0.0, 0.28, 1.48, 1.64, 1.48]}, {"hop": 2, "between": ["G", "B"], "largest_moves": "Pd by 1.0 Å", "r2SCAN_energies_along_it_eV": [2.7, 2.84, 2.38, 1.65, 1.48]}, {"hop": 3, "between": ["D", "G"], "largest_moves": "Hf by 1.1 Å and Pd by 0.5 Å", "r2SCAN_energies_along_it_eV": [2.1, 2.52, 3.03, 2.82, 2.7]}, {"hop": 4, "between": ["F", "D"], "largest_moves": "Pd by 1.9 Å", "r2SCAN_energies_along_it_eV": [2.41, 2.86, 3.43, 3.07, 2.32, 2.1]}, {"hop": 5, "between": ["C", "F"], "largest_moves": "Hf by 1.8 Å and Pd by 1.5 Å", "r2SCAN_energies_along_it_eV": [1.59, 2.16, 3.3, 3.73, 3.54, 3.4, 2.74, 2.41], "is_the_highest": true}, {"hop": 6, "between": ["C", "B"], "largest_moves": "O by 0.5 Å, O by 0.4 Å and O by 0.4 Å", "r2SCAN_energies_along_it_eV": [1.59, 1.62, 1.64, 1.56, 1.48]}], "a_sequence_of_hops_that_repeats": [1, 2, 3, 4, 5, 6, 1], "at_the_highest_saddle": "Nearest to the guest are 3 O at 1.96 to 2.02 Å and 1 O at 2.37 Å."}, "r2SCAN_as_relaxed_by_sites_in_the_supercell_eV": {"96": 3.74, "240": 3.73, "96, for the larger cell's form and saddle": 3.74}, "structures": {"about": "The cells are the host's r²SCAN ones. The atoms are those within 4.5 Å of the guest, in Å from it, as r²SCAN relaxed them. The saddle needn't lie beside the lowest form.", "space_group": "P2_1/c (14)", "conventional_cell_ang": [[5.114, 0.0, 0.0], [0.0, 5.182, 0.0], [-0.871, 0.0, 5.223]], "supercell_ang": [[-3.373, 10.363, -10.446], [3.373, 10.363, 10.446], [14.471, 0.0, 5.223]], "lowest_form": ["Pd 0.00 0.00 0.00", "O 0.05 -0.90 -1.78", "O -0.05 0.90 1.78", "O 0.52 1.72 -0.86", "O -0.52 -1.72 0.86", "Hf -1.94 -0.20 1.68", "Hf 1.94 0.20 -1.68", "O 2.40 -1.28 -0.17", "O -2.40 1.28 0.17", "Hf -1.29 -2.46 -1.09", "Hf 1.29 2.46 1.09", "O -2.83 -1.26 -0.06", "O 2.83 1.26 0.06", "Hf 1.28 -2.84 1.09", "Hf -1.28 2.84 -1.09", "O -1.85 1.32 -2.46", "O 1.85 -1.32 2.46", "O 0.48 -3.44 -0.80", "O -0.48 3.44 0.80", "O -0.98 -0.85 3.43", "O 0.98 0.86 -3.43", "Hf -3.47 0.22 -1.50", "O -2.32 -1.34 -2.68", "Hf 3.47 -0.22 1.50", "O 2.32 1.34 2.68", "Hf -0.79 -0.19 -3.71", "Hf 0.79 0.19 3.71", "O 2.81 -1.32 -2.78", "O -2.81 1.32 2.78", "O -3.35 -1.38 2.57", "O 3.35 1.38 -2.57"], "highest_saddle": ["Pd 0.00 0.00 0.00", "O 1.48 0.49 -1.18", "O 0.71 0.91 1.62", "O -1.79 0.30 0.88", "O -0.97 0.82 -2.00", "O -0.62 -1.79 -1.55", "Hf 0.38 2.32 -0.84", "O -1.14 -2.09 1.02", "Hf -0.54 -0.58 2.52", "Hf -2.43 -0.99 -0.69", "O 1.66 -2.31 0.02", "Hf 0.41 -0.46 -3.00", "Hf 2.98 -0.93 -0.74", "O 1.21 -1.63 2.69", "O -1.01 3.18 0.73", "Hf -0.04 -3.48 -0.25", "O 1.76 3.05 0.27", "O 3.51 0.58 0.69", "O 2.10 -1.58 -2.58", "Hf 2.48 2.12 1.96", "Hf -2.63 2.10 1.84", "O -0.86 3.40 -1.91", "O -2.06 0.66 3.39", "O -3.99 0.21 -1.04", "O 1.63 0.94 -3.75", "O -3.48 -2.46 0.02", "O -3.01 -1.57 -2.62", "O 0.29 0.19 4.27", "Hf 2.43 -3.05 1.88", "O 1.77 3.25 -2.32", "O -3.42 2.77 -0.01", "O -1.60 -2.04 3.61", "Hf -1.89 2.16 -3.42", "O 3.99 0.65 -1.95"]}, "warnings_in_any_run_including_those_set_aside": {"cutoff_below_recommended": "The cutoff of 420 eV is below the recommended 500 eV.", "changed_orbitals": "An atom's p, d or f electrons moved to other orbitals or atoms between two SCF runs.", "neb_electronic_states": "The barrier may be based on energies from two different electronic states.", "neb_end_point": "The first end point is at least 1.268 eV higher than another geometry on the same side of the energy maximum, so the barrier from this end point is underestimated.", "lost_moment": "An atom or the cell lost its initial magnetic moment."}, "run_times": ["a first look at one charge, with several r²SCAN relaxations side by side, in our DFT code (97 atoms): 696 s on 16 vCPUs (AMD EPYC).", "a stretch of the search, which is many r²SCAN relaxations and elastic bands, in our DFT code, 6 runs (97 to 241 atoms): 2,388 to 6,575 s each on 16 vCPUs (AMD EPYC).", "r²SCAN single point, in our DFT code, 2 runs (97 atoms): 35 to 45 s each on 16 vCPUs (AMD EPYC).", "r²SCAN single point, at the higher cutoff and on the finer mesh, in our DFT code, 2 runs (241 atoms): 125 to 145 s each on 16 vCPUs (AMD EPYC).", "relaxations in r²SCAN and then in HSE06, in our DFT code (97 atoms): 138 s on 16 vCPUs (AMD EPYC).", "elastic bands in r²SCAN and then in HSE06, with their ends' relaxations, in our DFT code (97 atoms): 868 s on 16 vCPUs (AMD EPYC).", "HSE06 single point, in our DFT code (97 atoms): 110 s on 16 vCPUs (AMD EPYC).", "r²SCAN single points that test a closed shell against spin-polarised states, in our DFT code (241 atoms): 389 s on 16 vCPUs (AMD EPYC).", "r²SCAN and HSE06 single points that test a closed shell against spin-polarised states, in our DFT code, 2 runs (97 atoms): 371 to 715 s each on 16 vCPUs (AMD EPYC)."]}